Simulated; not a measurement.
{"formula": "Mn2PdAl3", "space_group": "P4/mmm", "property": "magnetic moments under pressure", "method": {"name": "r²SCAN, from cells of slightly less and more volume with the shape and atoms relaxed, at 0 K", "program": "dft", "known_error": "In our tests of r²SCAN on three strongly magnetic metals, the net moment's fall with pressure was within 12% of the measured one in two of them, but three times too small in YFe₂, and in 29 crystals whose d ln m/d ln V was 1 or more, another meta-GGA found no magnetic order in half, and typically differed by a factor of two in the rest."}, "notes": ["r²SCAN can give V, Cr or Mn moments that are too large, or that the real metal lacks, and may then make it far too soft. In one test, on ten metals in which a third or more of the atoms were of those elements and had at least 1 μB, three bulk moduli were 24 to 43% below the measured ones, and the rest within 18%.", "The remaining notes are on the crystal's structure and ground state.", "r²SCAN can give a metal moments that are too large, or that the real one lacks, and can choose the wrong order.", "r²SCAN's large moments on Mn made several metals' volumes over 5% too large in our tests."], "caution": "The crystal's structure or ground state is in some doubt; see the notes after the results.", "structure": {"cell": {"a": 2.838, "c": 10.397}, "sites": [["Mn", "2g", 0, 0, 0.3316], ["Pd", "1a", 0, 0, 0], ["Al", "1d", 0.5, 0.5, 0.5], ["Al", "2h", 0.5, 0.5, 0.1665]], "relaxed_in": "r²SCAN", "starting_structure": "a calculated one from the Alexandria database"}, "values": {"log_moment_slope_with_log_volume": 1.47, "hydrostatic_bulk_modulus_GPa": 102}, "ground_state": {"method": "r²SCAN", "program": "dft", "energy_above_hull_meV_per_atom": 26, "magnetic_order": "antiferromagnetic"}, "notes_on_the_results": {"notes": ["With 2% less and more volume (steps of 0.02 in ln V), and the shape and atoms relaxed, in the same magnetic order, the pressure changes by +2.10 and −2.00 GPa, which is a bulk modulus of 102 GPa. Each 1% of volume changes a by 0.35% and c by 0.30%.", "The integral of the spin density's size, which is 1.16 μB per atom, changes by −3.10% when squeezed and by +2.77% when stretched, so d ln m/d ln V is 1.47.", "The remaining notes are on the crystal's structure and ground state.", "The crystal's relaxation moved far from the starting structure."]}, "run_times": {"this_property": ["r²SCAN relaxation in a fixed cell, 7 runs (12 atoms, 576 k-points, spin-polarised): from 14 s (1 step) to 64 s (4 steps) on 16 vCPUs (Intel Xeon), summing to 3.7 min."]}}